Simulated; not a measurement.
{"material": "amorphous Si₅₆Y₃₁B₁₃ oxide", "nominal_atomic_percent": {"B": 4.68, "O": 64.03, "Si": 20.14, "Y": 11.15}, "how_its_cells_were_made": "The learned potential PET-MAD-S 1.6 cooled 6 melts of about 100 atoms (starting temperature 3900 to 4300 K) at 110 to 120 K/ps, with its pressure corrected to DFT's, to 45% of their starting temperature, and then to 300 K in a few ps. VASP, in r²SCAN+rVV10 without spin, then relaxed each glass's atoms and volume at 0 K. Springs kept the hot anions from pairing. So fast a quench leaves more disorder than a real glass has, and the composition may really crystallise or unmix.", "cell": "Number 5 of 6. One cell's values scatter about the glass's.", "atoms_in_the_cell": {"B": 5, "O": 64, "Si": 20, "Y": 11}, "structure": {"method": "A learned potential's quench, last relaxed in r²SCAN+rVV10 by our DFT code.", "cubic_cell_side_angstrom": 11.216, "positions_angstrom": {"B": [[5.96, 10.53, 9.91], [0.17, 3.48, 10.93], [0.39, 1.98, 1.62], [1.17, 9.99, 6.11], [3.73, 4.1, 3.49]], "O": [[2.28, 6.31, 1.32], [1.6, 5.66, 6.4], [0.36, 7.08, 10.81], [8.28, 2.02, 8.4], [0.48, 9.8, 9.05], [9.77, 8.58, 2.43], [10.62, 4.26, 7.21], [0.54, 9.95, 2.69], [0.5, 4.59, 0.5], [5.29, 5.51, 9.05], [7.93, 4.77, 9.14], [9.0, 6.6, 0.73], [9.17, 11.01, 7.29], [8.63, 3.67, 1.07], [6.24, 4.35, 11.17], [3.52, 8.46, 10.3], [6.62, 10.35, 5.63], [4.73, 8.56, 1.51], [8.26, 6.91, 7.85], [11.17, 6.61, 8.23], [5.79, 10.7, 2.64], [0.14, 10.81, 5.8], [4.18, 9.26, 5.21], [3.08, 5.34, 3.67], [10.96, 3.75, 9.67], [4.52, 0.67, 5.21], [6.67, 5.01, 2.34], [6.53, 0.53, 9.68], [4.39, 5.48, 6.26], [3.23, 7.33, 7.81], [6.02, 8.08, 6.62], [2.72, 10.18, 1.05], [2.37, 10.69, 6.27], [3.43, 3.14, 2.62], [6.69, 5.71, 4.92], [10.83, 1.74, 7.91], [9.67, 0.2, 9.78], [6.15, 1.11, 7.16], [7.3, 8.55, 1.61], [1.35, 1.05, 1.92], [6.71, 1.6, 4.45], [9.28, 8.8, 9.49], [0.39, 5.97, 3.15], [2.32, 5.66, 9.95], [5.87, 2.98, 9.03], [8.64, 4.13, 3.92], [6.59, 2.41, 1.85], [9.32, 9.19, 5.53], [2.85, 10.95, 3.57], [10.82, 2.6, 2.53], [0.27, 2.26, 0.25], [9.4, 0.03, 2.04], [1.14, 8.64, 6.07], [1.8, 3.29, 8.04], [5.03, 10.48, 10.92], [10.74, 9.78, 0.29], [6.32, 9.45, 9.13], [6.12, 8.35, 3.85], [9.22, 0.71, 4.83], [4.84, 3.81, 4.34], [2.05, 7.69, 3.72], [6.51, 3.85, 6.56], [10.21, 6.28, 5.74], [8.54, 6.62, 3.25]], "Si": [[9.74, 10.75, 5.72], [10.37, 9.94, 9.93], [6.4, 4.44, 9.57], [5.56, 4.64, 5.56], [6.14, 0.7, 5.63], [7.05, 3.83, 1.24], [5.81, 8.96, 5.31], [0.24, 3.2, 8.19], [10.34, 10.02, 1.82], [5.98, 9.14, 2.39], [6.69, 1.68, 8.57], [1.96, 6.3, 2.9], [7.58, 5.32, 3.63], [1.86, 10.8, 2.27], [9.51, 0.97, 8.39], [3.97, 9.39, 0.33], [8.56, 7.59, 1.9], [3.42, 10.71, 5.07], [1.4, 5.93, 0.01], [0.06, 5.78, 6.85]], "Y": [[10.9, 7.88, 4.41], [9.49, 6.58, 9.75], [8.05, 8.95, 7.55], [8.33, 5.0, 6.88], [3.18, 4.91, 8.11], [8.61, 1.74, 3.08], [1.57, 7.98, 9.1], [3.04, 7.15, 5.63], [10.12, 4.69, 2.24], [5.08, 7.65, 8.75], [5.0, 1.57, 2.96]]}}, "density": {"method": "The volume that VASP's r²SCAN+rVV10 gave after the learned potential's quench.", "known_error": "It was 4% from the measured density (root mean square) in 45 oxide glasses and dense films.", "g_per_cm3": 3.08}, "thermal_conductivity": {"method": "Calculated by the harmonic theory of Allen and Feldman, in r²SCAN+rVV10 without spin, by our plane-wave PAW DFT code. That relaxed the cell's atoms again at its volume, to 0.003 eV/Å, and found its force constants by perturbation theory, at 500 eV and Γ. They were interpolated to 4×4×4 wavevectors, with the long-ranged forces of the Born charges. A mode's diffusivity sums its couplings to the others by the heat flux, and we gave that sum's delta function a Gaussian's standard deviation of 1.4 meV, which is four spacings of the lower half of the modes. The modes have Bose–Einstein statistics, and the structure is frozen at every temperature. Anharmonicity, the long free paths of sound waves, any electrons' heat and a film's interfaces are left out.", "known_error": "It usually reads low, and it failed its check on films. For about 55 bulk oxide glasses at room temperature, it gave a median 0.8 of the measured value, and 0.65 to 1.1 for eight in ten. About a quarter of those were measured as diffusivities, which we multiplied by our own heat capacities. For 19 oxide and nitride films the median was 0.8 too, but that range was 0.5 to 1.6, and it predicted the changes between one laboratory's films no better than assuming none. In–Zn and In–Ga–Zn oxides read 0.45 to 0.75, and no oxide of Hf or Zr could be checked. Other temperatures are nearly unchecked, and the cold values can be much lower still, as Si₃N₄'s was at 100 K.", "at_300_k_w_per_m_k": 0.705, "along_x_y_and_z_at_300_k_w_per_m_k": [0.726, 0.656, 0.731], "by_temperature_w_per_m_k": {"100 K": 0.387, "150 K": 0.514, "200 K": 0.599, "250 K": 0.659, "300 K": 0.705, "400 K": 0.767, "500 K": 0.806, "600 K": 0.831}}, "dielectric_response": {"method": "Perturbation theory in r²SCAN+rVV10 by our DFT code, on a shifted 2×2×2 mesh, with the ions' part from the harmonic modes at Γ. One soft mode can dominate that part in a cell.", "known_error": "These weren't themselves checked against measurements. In 356 oxide cells both constants were a median 2% above those of a method in VASP, whose static constant erred by about 25% against measured oxides. That one was 1.6 to 1.8 times too high for five of nine films with much La or Zr, and only 0.4 to 0.6 of the four highest measured constants, those of Nb₂O₅, SrTa₂O₆, LaLuO₃ and a bismuth borate.", "electronic_dielectric_constant": 2.61, "static_dielectric_constant": 6.82, "mean_born_charges_e": {"B": 2.27, "O": -1.8, "Si": 3.25, "Y": 3.51}}, "run_times": ["r²SCAN+rVV10 relaxation, perturbation theory with a field and Allen–Feldman sums in our DFT code (100 atoms): 479 s on 16 vCPUs (AMD EPYC)."]}